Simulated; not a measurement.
{"film": "amorphous InGaZnO₄ of low density (5.53 g/cm³)", "defect": "one N in place of an O", "series": "N atoms in place of O in amorphous InGaZnO₄ of low density (5.53 g/cm³), from site to site", "method": "Plane-wave PAW DFT in our DFT code, at the one k-point (¼, ¼, ¼) and at the film's own fixed lattice. r²SCAN found the structures, with the middle of a smooth cutoff at 330 eV in the searches and then at 540 eV. HSE06, DD-PBE0 and HISS are single points at those structures, at 510 eV. DD-PBE0 has 1/ε∞ = 0.292 of exact exchange, by the film's calculated ε∞, and HISS is a double range-separated hybrid. An even number of electrons was relaxed without spin, and then tested for a lower magnetic state in r²SCAN, but not in the hybrids. \"HSE06, relaxed\" is no single point, but has each structure converged again in HSE06. At each charge DFT relaxed starting structures about the site. Where a first round of those gave a form of the wanted sort, with an even number of electrons, a learned potential proposed more. The lowest form of that sort was taken, which needn't be the lowest in the cell. Where hops were searched, it then settled, step by step, into any lower minimum that it reaches with its charge kept, either over less than 0.2 eV or, if that minimum is no hop away, by a way no higher than its lowest hop. The film wasn't annealed about it. At −1 it's the ion N³⁻ at the chosen O's site, or within 2.5 Å of it. At 0 that N has one hole, and at +1 it's bonded to a neighbouring O, wherever the two then lie. A lone N with two holes, or one that is bonded to several O, wasn't searched. A single hole counts as trapped if two atoms have at least 0.45 of its spin in r²SCAN, by Hirshfeld's moments. r²SCAN tends to spread a hole, and to distort the film too little about it. It may find none where a hybrid would, and the hybrids' single points may bind one too weakly. That, or a missed form, would make the correlation energy U too low. A formation energy has the Fermi level at the same method's conduction edge, counts N from ½N₂ and O from ½O₂ at rest, and has Kumagai and Oba's correction for a charge's images. A level (q/q′) is the Fermi level at which those charges' lowest forms tie. Unless they say otherwise, levels are counted from the same method's conduction edge in the perfect cell, with its atoms at rest, so a positive one is in the band. The valence edge is that cell's highest filled level, and a level under it means that the holes would rather be in the band. Two charges' forms may lie at different places, and what is calculated from both then includes the energy of that move. The edges are from a 2×2×2 mesh through Γ. Electrons that spread over more than a quarter of the atoms are the band's, and give no value. Atoms' charges and spins, lengths and harmonic wavenumbers are r²SCAN's, the last with all but the defect's own atoms held. A free energy adds the ideal gases, those atoms' modes and an O₂'s spin states, less the chosen O's three modes for each O of the film that those atoms include or replace, and no other change in the film's vibrations or edges. To see whether the glass itself had relaxed, each of r²SCAN's forms was undone and relaxed, which can miss a gain. A form one hop away wasn't, and may include one. It's the end of a hop that was recorded, and others may end lower. In, Ga and Zn count as bonded to O, F or N within 2.65, 2.35 and 2.5 Å, and to Cl within 0.35 more. Two anions are bonded within 2.1 Å, or 2.3 with Cl. A metal's count of O leaves out an added O₂. Its bond to O is broken or made if it passes that length by 0.15 Å on both sides. Coordinates are in Å from the middle of the defect's anions, or from the O that has most of a lone hole, as are a form's distances to the chosen site and to other forms. The film's change leaves out any atom that is added or taken out, with its bonds.", "film's_making": "The film is modelled by 8 cubic, periodic and stoichiometric cells of 168 atoms, with no surface and no hydrogen of their own. A learned potential cooled each from a melt, at 10 K/ps from 1,900 to 700 K, in a swollen box that it then released, which left it less dense, with wider voids. r²SCAN relaxed the cells to zero pressure, though a cube keeps a shear stress of about 1 GPa, and aged them: it put a vacancy (neutral, and +2) or a proton at each O, or a hydride beside each metal atom, relaxed, undid that and relaxed again, and kept any form that was over 0.04 eV lower with no O–O or metal–metal bond. A wider search can still find lower ones. A sputtered or ALD film isn't made so, and its structure may differ.", "known_errors": "At 30 sites of ten such defects in three compositions, r²SCAN's search was repeated with up to twice the starts and other random shakes. Of their 55 forms, 51 kept their energy within 0.05 eV. The other four differed by 0.3 to 0.5 eV (20 to 35% of r²SCAN's mean gap), two each way, so a search can miss a lower form. In cells four times as large, relaxed again in r²SCAN at the lower cutoff and with no new search, 55 formation energies moved by 0.13 eV, and 39 levels by 0.12 (root mean squares; both about 9% of that gap). Those of charged added O, of two holes and of two trapped electrons moved by up to 0.5. At the same structures, 16 r²SCAN levels differed in VASP by 0.04 eV, and 47 formation energies by 0.08 (root mean squares; 3 and 6% of that gap). From each method's conduction edge, 27 two-electron levels of added O, and of N, F or Cl in an O's place, lay on average 0.60 eV higher in r²SCAN than in the RPA with G₀W₀'s edge, and 0.42 higher in HSE06 (20 and 14% of G₀W₀'s gap). DD-PBE0's and HISS's differed from the RPA's by 2 and 4% of it (root mean squares).", "lab_check": "No energy or level of this defect in an amorphous film was compared with a measurement, so those and their trends with composition are unchecked. In crystals, the enthalpies of making Zn₃N₂, GaN and InN from their metals' oxides and N₂, with O₂ given off, were compared with measured ones, at 298 K and with r²SCAN's harmonic modes. HSE06's were 8% too low (0.39 eV for each N; a root mean square), which misses our bar of 0.2 eV, DD-PBE0's 8%, r²SCAN's 6% and HISS's 3%. HSE06's changes between metals were off by 22% of the measured changes, within our bar of 50%. In crystalline ZnO, the (0/−1) level's depth under the conduction edge was compared with a measured optical threshold. HSE06's was 45% too shallow (0.95 eV), which misses our bar of 0.3 eV, r²SCAN's 72%, DD-PBE0's 30% and HISS's 27%, though a threshold can overstate a level's depth. There HSE06 puts most of the neutral form's hole on N, as is observed. The level's change between oxides is unchecked. HSE06's gap of amorphous InGaZnO₄ is 21% under measured ones, and DD-PBE0's and HISS's are 8 to 9% over.", "cell": {"atoms": "In24 Ga24 Zn24 O96", "side_Å": 13.14, "film's_density_g/cm³": 5.53}, "site": "cell 7, site 152 (InGaZn2), an O that was chosen at random, apart from its cell's others", "that_O_in_the_perfect_film": {"its_metals_(and_how_many_O_each_has)": "Ga at 1.90 Å (5 O), Zn at 2.02 Å (4 O), In at 2.11 Å (6 O), Zn at 2.12 Å (5 O)", "Bader_charge_e": -1.29, "electron's_potential_energy_over_the_mean_at_O_eV": 0.04, "atoms_within_3.5_Å_of_it_xyz": "O 0.00 0.00 0.00; Ga -0.75 -0.74 -1.58; Zn 0.42 -0.89 1.76; In 2.04 0.21 -0.48; Zn -1.71 1.07 0.66; O -2.52 -0.54 -0.40; O 1.07 -1.30 -2.03; O -0.66 0.61 2.48; O 2.37 -0.67 1.51; O -1.00 0.85 -2.60; O 1.97 1.44 -2.11; O -2.37 2.38 -0.64"}, "cell's_gap_eV": {"r²SCAN": 1.52, "HSE06": 2.67, "DD-PBE0": 3.78, "HISS": 3.57, "HSE06, relaxed": 2.71}, "calculated_static_permittivity_in_the_correction": 11.0, "charges": [{"charge": "+1", "starting_structures": "33", "it_is": "N bonded to an O", "bonds": ["O–N at 1.467 Å"], "its_anions": [{"atom": "O", "its_metals_(and_how_many_O_each_has)": "Zn at 1.96 Å (4 O), In at 2.47 Å (5 O)", "Bader_charge_e": -0.83}, {"atom": "N", "its_metals_(and_how_many_O_each_has)": "Zn at 1.94 Å (3 O), Ga at 1.99 Å (3 O), In at 2.18 Å (3 O)", "Bader_charge_e": -0.85}], "from_the_chosen_site_Å": 0.97, "film's_change": {"furthest_move": "O by 2.25 Å", "move_over_0.5_Å": "6 O, 2 In, 2 Zn and 4 Ga", "bonds_broken": "2 In–O, 5 Ga–O and 2 Zn–O", "bonds_made": "1 In–O, 3 Ga–O and 2 Zn–O"}, "atoms_within_3.5_Å_xyz": "O -0.10 -0.52 0.50; N 0.10 0.52 -0.50; Zn -1.29 1.80 -0.08; Ga -0.02 -0.32 -2.31; Zn 1.54 -0.99 1.47; In 2.19 1.08 -0.71; In -1.04 -0.15 2.76; O 1.04 0.56 2.81; O -2.82 0.91 0.76; O 1.71 -0.99 -2.47; O 3.15 -0.29 0.67; O -1.39 -1.41 -2.72; O 0.72 -2.56 2.16", "its_own_atoms'_wavenumbers_cm⁻¹": [842, 640, 518, 428, 301, 259], "highest_filled_Kohn–Sham_level,_where_it's_over_the_valence_edge_and_lies_at_the_defect,_from_the_conduction_edge_eV": {"HSE06": -2.48, "DD-PBE0": -3.57, "HISS": -3.36, "HSE06, relaxed": -2.46}, "formation_energy_eV": {"r²SCAN": 5.34, "HSE06": 5.5, "DD-PBE0": 6.05, "HISS": 6.15, "HSE06, relaxed": 5.53}, "of_which_the_images'_correction_in_r²SCAN_eV": 0.15, "to_add_for_a_free_energy_eV": {"against": "1 bar of N₂ and 0.2 bar of O₂"}}, {"charge": "0", "starting_structures": "7, of which 1 shared their charge with a band, or had no bond to hold it", "its_anions": [{"atom": "N", "its_metals_(and_how_many_O_each_has)": "Zn at 1.92 Å (3 O), Zn at 1.96 Å (3 O), In at 2.15 Å (5 O)", "Bader_charge_e": -1.13, "spin": 0.76}], "atoms_with_at_least_0.1_of_the_hole's_spin": [{"atom": "N", "its_metals_(and_how_many_O_each_has)": "Zn at 1.92 Å (3 O), Zn at 1.96 Å (3 O), In at 2.15 Å (5 O)", "Bader_charge_e": -1.13, "spin": 0.76, "is_the_defect's_own_atom": true}], "from_the_chosen_site_Å": 0.71, "film's_change": {"furthest_move": "O by 1.33 Å", "move_over_0.5_Å": "1 O and 1 Ga", "bonds_broken": "1 Zn–O", "bonds_made": "1 Ga–O"}, "atoms_within_3.5_Å_xyz": "N 0.00 0.00 0.00; Zn -1.72 0.83 -0.19; Zn 0.51 -1.33 1.36; In 1.92 -0.13 -0.97; O -2.34 -0.98 -1.13; O 2.43 -1.08 0.99; Ga -0.93 -1.19 -2.43; O 0.06 -0.07 2.93; O 0.87 -1.65 -2.42; Zn 0.21 1.85 2.50; O -3.08 0.27 1.15; O -1.11 0.51 -3.21; O 1.88 1.04 -2.69", "formation_energy_eV": {"r²SCAN": 4.69, "HSE06": 4.95, "DD-PBE0": 4.99, "HISS": 5.14, "HSE06, relaxed": 4.96}}, {"charge": "−1", "starting_structures": "22", "it_is": "a nitride ion", "its_anions": [{"atom": "N", "its_metals_(and_how_many_O_each_has)": "Ga at 1.95 Å (4 O), Zn at 1.95 Å (3 O), Zn at 1.96 Å (3 O), In at 2.14 Å (5 O)", "Bader_charge_e": -1.53}], "from_the_chosen_site_Å": 0.21, "film's_change": {"furthest_move": "O by 1.23 Å", "move_over_0.5_Å": "1 O and 1 Ga", "bonds_broken": "1 Zn–O", "bonds_made": "1 Ga–O"}, "atoms_within_3.5_Å_xyz": "N 0.00 0.00 0.00; Ga -0.67 -0.76 -1.67; Zn -1.57 1.14 0.22; Zn 0.56 -1.00 1.59; In 2.04 0.20 -0.61; O -2.61 -0.41 -0.70; O 1.13 -1.33 -2.19; O 2.53 -0.73 1.37; O -0.95 0.81 -2.79; O 0.18 0.28 3.22; O 2.03 1.43 -2.29; O -2.90 0.69 1.65", "its_own_atoms'_wavenumbers_cm⁻¹": [671, 581, 420], "highest_filled_Kohn–Sham_level,_where_it's_over_the_valence_edge_and_lies_at_the_defect,_from_the_conduction_edge_eV": {"HSE06": -2.08, "DD-PBE0": -3.13, "HISS": -2.85, "HSE06, relaxed": -2.17}, "formation_energy_eV": {"r²SCAN": 3.83, "HSE06": 3.7, "DD-PBE0": 3.3, "HISS": 3.62, "HSE06, relaxed": 3.66}, "of_which_the_images'_correction_in_r²SCAN_eV": 0.1, "to_add_for_a_free_energy_eV": {"against": "1 bar of N₂ and 0.2 bar of O₂", "100 °C": -0.05}}], "between_the_charges'_forms_in_r²SCAN_Å": {"+1 and 0": 1.0, "+1 and −1": 0.8, "0 and −1": 0.6}, "levels_from_the_conduction_edge_eV": {"(+1/−1)": {"r²SCAN": -0.76, "HSE06": -0.9, "DD-PBE0": -1.37, "HISS": -1.27, "HSE06, relaxed": -0.94}, "(+1/0)": {"r²SCAN": -0.65, "HSE06": -0.55, "DD-PBE0": -1.05, "HISS": -1.01, "HSE06, relaxed": -0.58}, "(0/−1)": {"r²SCAN": -0.86, "HSE06": -1.25, "DD-PBE0": -1.69, "HISS": -1.52, "HSE06, relaxed": -1.29}}, "those_levels_over_the_valence_edge_eV": {"(+1/−1)": {"r²SCAN": 0.77, "HSE06": 1.77, "DD-PBE0": 2.41, "HISS": 2.31, "HSE06, relaxed": 1.77}, "(+1/0)": {"r²SCAN": 0.88, "HSE06": 2.12, "DD-PBE0": 2.72, "HISS": 2.56, "HSE06, relaxed": 2.13}, "(0/−1)": {"r²SCAN": 0.66, "HSE06": 1.42, "DD-PBE0": 2.09, "HISS": 2.05, "HSE06, relaxed": 1.41}}, "correlation_energy_U,_the_second_electron's_level_less_the_first's_eV": {"r²SCAN": -0.22, "HSE06": -0.7, "DD-PBE0": -0.64, "HISS": -0.51, "HSE06, relaxed": -0.72}, "stablest_of_these_charges_at_the_conduction_edge,_before_any_hop": {"r²SCAN": "−1", "HSE06": "−1", "DD-PBE0": "−1", "HISS": "−1", "HSE06, relaxed": "−1"}, "those_methods_agree_on_it": true, "formation_energy_of_this_site's_bare_vacancy,_before_any_settling_elsewhere,_by_charge_eV": {"+2": {"r²SCAN": 3.11, "HSE06": 3.29, "DD-PBE0": 4.24, "HISS": 4.08, "HSE06, relaxed": 3.37}, "0": {"r²SCAN": 3.57, "HSE06": 3.39, "DD-PBE0": 3.5, "HISS": 3.84, "HSE06, relaxed": 3.4}}, "energy_of_filling_it_from_½N₂,_with_electrons_at_the_conduction_edge_eV": {"from charge 0 to −1": {"r²SCAN": 0.26, "HSE06": 0.31, "DD-PBE0": -0.2, "HISS": -0.22, "HSE06, relaxed": 0.27}, "from charge +2 to −1": {"r²SCAN": 0.72, "HSE06": 0.42, "DD-PBE0": -0.93, "HISS": -0.46, "HSE06, relaxed": 0.29}}, "note_on_the_runs": "A run of rough relaxations has up to four, with the time of all and the steps of the longest.", "run_times": ["rough r²SCAN relaxations of a search, in our DFT code, 37 runs (168 atoms): 93 to 3,489 s each on 4 vCPUs (AMD EPYC, Intel Xeon).", "relaxations with a learned potential, and not DFT, 2 runs (168 atoms): 7 to 8 s each on one shared H100.", "r²SCAN relaxation and single point, in our DFT code, 5 runs (168 atoms): 217 to 426 s each on 8 vCPUs (AMD EPYC, AMD EPYC 9755).", "single points in HSE06, DD-PBE0, HISS, with the search for lower states, in our DFT code, 3 runs (168 atoms): 40 to 114 s each on one H100.", "HSE06 relaxation and single point, in our DFT code, 3 runs (168 atoms): 23 to 51 s each on one H100.", "r²SCAN force constants by finite differences, in our DFT code, 3 runs (168 atoms): 232 to 776 s each on 8 vCPUs (AMD EPYC, AMD EPYC 9755, Intel Xeon).", "the molecule N₂ in each method, with its modes, in our DFT code (2 atoms): 175 s on 8 vCPUs (AMD EPYC).", "the molecule O₂ in each method, in our DFT code (2 atoms): 229 s on 8 vCPUs (AMD EPYC).", "rough r²SCAN relaxations of a search, in our DFT code (168 atoms): 57 s on 8 vCPUs (AMD EPYC).", "single points in HSE06, DD-PBE0, HISS, with the search for lower states, in our DFT code (168 atoms): 45 s on one H200.", "HSE06 relaxation and single point, in our DFT code (168 atoms): 27 s on one H200.", "single points in r²SCAN, HSE06, DD-PBE0, HISS, with the search for lower states, in our DFT code (168 atoms): 142 s on one H200.", "single points in HSE06, with the search for lower states, in our DFT code (168 atoms): 36 s on one H200."]}